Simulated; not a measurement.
{"series": "Core levels after adsorption of benzotriazole on α-Al₂O₃(0001)", "what_changes": "how the surface is ended", "about": "These values are gathered from the members' own records, and the series may have further members that aren't given here. A pair of members is compared in the methods that have both. The methods disagree on it if two put it in opposite orders, each by more than any stated margin, and it's otherwise too close to tell if one is within that margin. Signs are counted likewise. A percentage is null where the mean size is within the margin. Agreement between methods doesn't show that they're right.", "quantities": [{"quantity": "N 1s binding energy from the clean face's vacuum level, in eV", "methods_and_checks": ["Plane-wave PAW DFT in VASP 6.6.1, as the difference of total energies with and without a core hole, corrected on a surface for the hole's periodic images. Each functional takes the same structure, which r²SCAN+rVV10 in our DFT code relaxed, mostly from a learned potential's proposal. Each element's binding energies are tied to one measured line, so the functionals' agreement on their size shows little, and it's their changes between members that test them. The runs have a frozen core, and on our test molecules r²SCAN's 2p shifts of Al, Si, P and S were on average 6 to 7% larger than all-electron PySCF's, by up to 0.6 eV, and some metals' were off by as large a share or more. A small shift whose initial- and final-state parts nearly cancel can be off by a larger one. A member with unlike atoms of an element gives the sort that its note names. Unless the quantity names an element, that atom can be of another element from one member to the next, as the one that binds comes first. Outside metals each face has its own zero, its vacuum level, so a change of binding energy between faces includes that of their potentials, and spectra wouldn't show it as it stands. Members can differ in their site and coverage, and their own records have the known errors."], "members": [{"member": "bare α-Al₂O₃(0001)", "note": "1s of N in benzotriazole, bonded to 2 N, and to Al of the surface; its sort is unchecked against measurements", "r²SCAN": 406.32, "HSE06": 406.43, "PBEsol": 406.39}, {"member": "hydroxylated α-Al₂O₃(0001), with 15.3 bridging OH per nm²", "note": "1s of N in benzotriazole (which has no bond to the surface), bonded to H, N and C; its sort is unchecked against measurements", "r²SCAN": 405.15, "HSE06": 405.21, "PBEsol": 405.18}]}, {"quantity": "shift from free benzotriazole's N bonded to 2 N, in eV", "methods_and_checks": ["Plane-wave PAW DFT in VASP 6.6.1, as the difference of total energies with and without a core hole, corrected on a surface for the hole's periodic images. Each functional takes the same structure, which r²SCAN+rVV10 in our DFT code relaxed, mostly from a learned potential's proposal. Each element's binding energies are tied to one measured line, so the functionals' agreement on their size shows little, and it's their changes between members that test them. The runs have a frozen core, and on our test molecules r²SCAN's 2p shifts of Al, Si, P and S were on average 6 to 7% larger than all-electron PySCF's, by up to 0.6 eV, and some metals' were off by as large a share or more. A small shift whose initial- and final-state parts nearly cancel can be off by a larger one. A member with unlike atoms of an element gives the sort that its note names. Unless the quantity names an element, that atom can be of another element from one member to the next, as the one that binds comes first. Outside metals each face has its own zero, its vacuum level, so a change of binding energy between faces includes that of their potentials, and spectra wouldn't show it as it stands. Members can differ in their site and coverage, and their own records have the known errors."], "members": [{"member": "bare α-Al₂O₃(0001)", "note": "1s of N in benzotriazole, bonded to 2 N, and to Al of the surface; counted from free benzotriazole's N bonded to 2 N; its sort is unchecked against measurements", "r²SCAN": 0.16, "HSE06": 0.13, "PBEsol": 0.16}, {"member": "hydroxylated α-Al₂O₃(0001), with 15.3 bridging OH per nm²", "note": "1s of N in benzotriazole (which has no bond to the surface), bonded to 2 N; counted from free benzotriazole's N bonded to 2 N; its sort is unchecked against measurements", "r²SCAN": -1.26, "HSE06": -1.26, "PBEsol": -1.28}], "agreement": {"margin": 0.1, "all methods": {"on_each_member's_sign": {"agree": 2, "disagree": 0}, "on_each_pair's_order": {"agree": 1, "disagree": 0}}, "HSE06 against r²SCAN": {"on_each_member's_sign": {"agree": 2, "disagree": 0}, "on_each_pair's_order": {"agree": 1, "disagree": 0}, "mean_difference": -0.015, "mean_absolute_difference_as_percent_of_the_mean_size": 2.1, "mean_absolute_difference_in_changes_between_members_as_percent_of_their_mean_size": 2.1}, "PBEsol against r²SCAN": {"on_each_member's_sign": {"agree": 2, "disagree": 0}, "on_each_pair's_order": {"agree": 1, "disagree": 0}, "mean_difference": -0.01, "mean_absolute_difference_as_percent_of_the_mean_size": 1.4, "mean_absolute_difference_in_changes_between_members_as_percent_of_their_mean_size": 1.4}}}, {"quantity": "C 1s binding energy from the clean face's vacuum level, in eV", "methods_and_checks": ["Plane-wave PAW DFT in VASP 6.6.1, as the difference of total energies with and without a core hole, corrected on a surface for the hole's periodic images. Each functional takes the same structure, which r²SCAN+rVV10 in our DFT code relaxed, mostly from a learned potential's proposal. Each element's binding energies are tied to one measured line, so the functionals' agreement on their size shows little, and it's their changes between members that test them. The runs have a frozen core, and on our test molecules r²SCAN's 2p shifts of Al, Si, P and S were on average 6 to 7% larger than all-electron PySCF's, by up to 0.6 eV, and some metals' were off by as large a share or more. A small shift whose initial- and final-state parts nearly cancel can be off by a larger one. A member with unlike atoms of an element gives the sort that its note names. Unless the quantity names an element, that atom can be of another element from one member to the next, as the one that binds comes first. Outside metals each face has its own zero, its vacuum level, so a change of binding energy between faces includes that of their potentials, and spectra wouldn't show it as it stands. Members can differ in their site and coverage, and their own records have the known errors."], "members": [{"member": "bare α-Al₂O₃(0001)", "note": "1s of C in benzotriazole, bonded to N and 2 C; the mean of 1 at 290.91 and 1 at 291.30 in r²SCAN; its sort is unchecked against measurements", "r²SCAN": 291.1, "HSE06": 291.2, "PBEsol": 291.17}, {"member": "hydroxylated α-Al₂O₃(0001), with 15.3 bridging OH per nm²", "note": "1s of C in benzotriazole (which has no bond to the surface), bonded to N and 2 C; the mean of 1 at 290.05 and 1 at 290.46 in r²SCAN; its sort is unchecked against measurements", "r²SCAN": 290.26, "HSE06": 290.33, "PBEsol": 290.32}], "agreement": {"margin": 0.1, "all methods": {"on_each_member's_sign": {"agree": 2, "disagree": 0}, "on_each_pair's_order": {"agree": 1, "disagree": 0}}, "HSE06 against r²SCAN": {"on_each_member's_sign": {"agree": 2, "disagree": 0}, "on_each_pair's_order": {"agree": 1, "disagree": 0}, "mean_difference": 0.085, "mean_absolute_difference_as_percent_of_the_mean_size": 0.0, "mean_absolute_difference_in_changes_between_members_as_percent_of_their_mean_size": 3.6}, "PBEsol against r²SCAN": {"on_each_member's_sign": {"agree": 2, "disagree": 0}, "on_each_pair's_order": {"agree": 1, "disagree": 0}, "mean_difference": 0.065, "mean_absolute_difference_as_percent_of_the_mean_size": 0.0, "mean_absolute_difference_in_changes_between_members_as_percent_of_their_mean_size": 1.2}}}, {"quantity": "shift from free benzotriazole's C bonded to N and 2 C, in eV", "methods_and_checks": ["Plane-wave PAW DFT in VASP 6.6.1, as the difference of total energies with and without a core hole, corrected on a surface for the hole's periodic images. Each functional takes the same structure, which r²SCAN+rVV10 in our DFT code relaxed, mostly from a learned potential's proposal. Each element's binding energies are tied to one measured line, so the functionals' agreement on their size shows little, and it's their changes between members that test them. The runs have a frozen core, and on our test molecules r²SCAN's 2p shifts of Al, Si, P and S were on average 6 to 7% larger than all-electron PySCF's, by up to 0.6 eV, and some metals' were off by as large a share or more. A small shift whose initial- and final-state parts nearly cancel can be off by a larger one. A member with unlike atoms of an element gives the sort that its note names. Unless the quantity names an element, that atom can be of another element from one member to the next, as the one that binds comes first. Outside metals each face has its own zero, its vacuum level, so a change of binding energy between faces includes that of their potentials, and spectra wouldn't show it as it stands. Members can differ in their site and coverage, and their own records have the known errors."], "members": [{"member": "bare α-Al₂O₃(0001)", "note": "1s of C in benzotriazole, bonded to N and 2 C; the mean of 1 at -0.27 and 1 at -0.49 in r²SCAN; counted from free benzotriazole's C bonded to N and 2 C (the one at 291.17 eV in r²SCAN, 1.38, 1.40 and 1.41 Å from its heavy neighbours) and free benzotriazole's C bonded to N and 2 C (the one at 291.79 eV in r²SCAN, 1.36, 1.39 and 1.41 Å from its heavy neighbours); its sort is unchecked against measurements", "r²SCAN": -0.38, "HSE06": -0.35, "PBEsol": -0.41}, {"member": "hydroxylated α-Al₂O₃(0001), with 15.3 bridging OH per nm²", "note": "1s of C in benzotriazole (which has no bond to the surface), bonded to N and 2 C; the mean of 1 at -1.12 and 1 at -1.33 in r²SCAN; counted from free benzotriazole's C bonded to N and 2 C (the one at 291.17 eV in r²SCAN, 1.38, 1.40 and 1.41 Å from its heavy neighbours) and free benzotriazole's C bonded to N and 2 C (the one at 291.79 eV in r²SCAN, 1.36, 1.39 and 1.41 Å from its heavy neighbours); its sort is unchecked against measurements", "r²SCAN": -1.23, "HSE06": -1.23, "PBEsol": -1.26}], "agreement": {"margin": 0.1, "all methods": {"on_each_member's_sign": {"agree": 2, "disagree": 0}, "on_each_pair's_order": {"agree": 1, "disagree": 0}}, "HSE06 against r²SCAN": {"on_each_member's_sign": {"agree": 2, "disagree": 0}, "on_each_pair's_order": {"agree": 1, "disagree": 0}, "mean_difference": 0.015, "mean_absolute_difference_as_percent_of_the_mean_size": 1.9, "mean_absolute_difference_in_changes_between_members_as_percent_of_their_mean_size": 3.5}, "PBEsol against r²SCAN": {"on_each_member's_sign": {"agree": 2, "disagree": 0}, "on_each_pair's_order": {"agree": 1, "disagree": 0}, "mean_difference": -0.03, "mean_absolute_difference_as_percent_of_the_mean_size": 3.7, "mean_absolute_difference_in_changes_between_members_as_percent_of_their_mean_size": 0.0}}}, {"quantity": "shift from free benzotriazole's N bonded to H, C and N, in eV", "methods_and_checks": ["Plane-wave PAW DFT in VASP 6.6.1, as the difference of total energies with and without a core hole, corrected on a surface for the hole's periodic images. Each functional takes the same structure, which r²SCAN+rVV10 in our DFT code relaxed, mostly from a learned potential's proposal. Each element's binding energies are tied to one measured line, so the functionals' agreement on their size shows little, and it's their changes between members that test them. The runs have a frozen core, and on our test molecules r²SCAN's 2p shifts of Al, Si, P and S were on average 6 to 7% larger than all-electron PySCF's, by up to 0.6 eV, and some metals' were off by as large a share or more. A small shift whose initial- and final-state parts nearly cancel can be off by a larger one. A member with unlike atoms of an element gives the sort that its note names. Unless the quantity names an element, that atom can be of another element from one member to the next, as the one that binds comes first. Outside metals each face has its own zero, its vacuum level, so a change of binding energy between faces includes that of their potentials, and spectra wouldn't show it as it stands. Members can differ in their site and coverage, and their own records have the known errors."], "members": [{"member": "bare α-Al₂O₃(0001)", "note": "1s of N in benzotriazole, bonded to H, N and C; counted from free benzotriazole's N bonded to H, C and N; its sort is unchecked against measurements", "r²SCAN": -1.05, "HSE06": -1.03, "PBEsol": -1.08}, {"member": "hydroxylated α-Al₂O₃(0001), with 15.3 bridging OH per nm²", "note": "1s of N in benzotriazole (which has no bond to the surface), bonded to H, N and C; counted from free benzotriazole's N bonded to H, C and N; its sort is unchecked against measurements", "r²SCAN": -1.77, "HSE06": -1.76, "PBEsol": -1.8}], "agreement": {"margin": 0.1, "all methods": {"on_each_member's_sign": {"agree": 2, "disagree": 0}, "on_each_pair's_order": {"agree": 1, "disagree": 0}}, "HSE06 against r²SCAN": {"on_each_member's_sign": {"agree": 2, "disagree": 0}, "on_each_pair's_order": {"agree": 1, "disagree": 0}, "mean_difference": 0.015, "mean_absolute_difference_as_percent_of_the_mean_size": 1.1, "mean_absolute_difference_in_changes_between_members_as_percent_of_their_mean_size": 1.4}, "PBEsol against r²SCAN": {"on_each_member's_sign": {"agree": 2, "disagree": 0}, "on_each_pair's_order": {"agree": 1, "disagree": 0}, "mean_difference": -0.03, "mean_absolute_difference_as_percent_of_the_mean_size": 2.1, "mean_absolute_difference_in_changes_between_members_as_percent_of_their_mean_size": 0.0}}}, {"quantity": "shift from free benzotriazole's N bonded to N and C, in eV", "methods_and_checks": ["Plane-wave PAW DFT in VASP 6.6.1, as the difference of total energies with and without a core hole, corrected on a surface for the hole's periodic images. Each functional takes the same structure, which r²SCAN+rVV10 in our DFT code relaxed, mostly from a learned potential's proposal. Each element's binding energies are tied to one measured line, so the functionals' agreement on their size shows little, and it's their changes between members that test them. The runs have a frozen core, and on our test molecules r²SCAN's 2p shifts of Al, Si, P and S were on average 6 to 7% larger than all-electron PySCF's, by up to 0.6 eV, and some metals' were off by as large a share or more. A small shift whose initial- and final-state parts nearly cancel can be off by a larger one. A member with unlike atoms of an element gives the sort that its note names. Unless the quantity names an element, that atom can be of another element from one member to the next, as the one that binds comes first. Outside metals each face has its own zero, its vacuum level, so a change of binding energy between faces includes that of their potentials, and spectra wouldn't show it as it stands. Members can differ in their site and coverage, and their own records have the known errors."], "members": [{"member": "bare α-Al₂O₃(0001)", "note": "1s of N in benzotriazole, bonded to N and C; counted from free benzotriazole's N bonded to N and C; its own record has a doubt; its sort is unchecked against measurements. Its energy was slow to settle, probably as electrons drifted into a level that the hole pulls down, so every functional's value may include some or all of that transfer.", "HSE06": -0.18, "PBEsol": -0.24}, {"member": "hydroxylated α-Al₂O₃(0001), with 15.3 bridging OH per nm²", "note": "1s of N in benzotriazole (which has no bond to the surface), bonded to N and C; counted from free benzotriazole's N bonded to N and C; its sort is unchecked against measurements", "r²SCAN": -1.18, "HSE06": -1.19, "PBEsol": -1.21}]}, {"quantity": "shift from free benzotriazole's C bonded to H and 2 C, in eV", "methods_and_checks": ["Plane-wave PAW DFT in VASP 6.6.1, as the difference of total energies with and without a core hole, corrected on a surface for the hole's periodic images. Each functional takes the same structure, which r²SCAN+rVV10 in our DFT code relaxed, mostly from a learned potential's proposal. Each element's binding energies are tied to one measured line, so the functionals' agreement on their size shows little, and it's their changes between members that test them. The runs have a frozen core, and on our test molecules r²SCAN's 2p shifts of Al, Si, P and S were on average 6 to 7% larger than all-electron PySCF's, by up to 0.6 eV, and some metals' were off by as large a share or more. A small shift whose initial- and final-state parts nearly cancel can be off by a larger one. A member with unlike atoms of an element gives the sort that its note names. Unless the quantity names an element, that atom can be of another element from one member to the next, as the one that binds comes first. Outside metals each face has its own zero, its vacuum level, so a change of binding energy between faces includes that of their potentials, and spectra wouldn't show it as it stands. Members can differ in their site and coverage, and their own records have the known errors."], "members": [{"member": "bare α-Al₂O₃(0001)", "note": "1s of C in benzotriazole, bonded to H and 2 C; counted from free benzotriazole's C bonded to H and 2 C (the mean of 4 such atoms, at 290.61 eV in r²SCAN, which lie from 290.48 to 290.77); its own record has a doubt; its sort is unchecked against measurements. Its energy was slow to settle, probably as electrons drifted into a level that the hole pulls down, so every functional's value may include some or all of that transfer.", "HSE06": -0.36, "PBEsol": -0.44}, {"member": "hydroxylated α-Al₂O₃(0001), with 15.3 bridging OH per nm²", "note": "1s of C in benzotriazole (which has no bond to the surface), bonded to H and 2 C; counted from free benzotriazole's C bonded to H and 2 C (the mean of 4 such atoms, at 290.61 eV in r²SCAN, which lie from 290.48 to 290.77); its sort is unchecked against measurements", "r²SCAN": -1.08, "HSE06": -1.07, "PBEsol": -1.11}]}]}